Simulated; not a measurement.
{"formula": "MgZn7Se8", "space_group": "F-43m", "property": "effective masses", "method": {"name": "r²SCAN without spin–orbit coupling or phonons, as the bare bands' conductivity masses, averaged over each edge's carriers at 300 K", "program": "The DFT code and BoltzTraP2 26.3.1", "known_error": "In our tests against HSE06 with spin–orbit coupling, r²SCAN's mean masses were 8% off for the electrons of 12 semiconductors and 13% off for the holes of nine, which were mostly too light."}, "notes": ["The distance to the next band is the least at one k-point, among the states within 0.1 eV of the edge.", "Spin–orbit coupling splits a degenerate valence top, and in our tests on nine cubic crystals made the holes' density-of-states mass 1.8 times lighter.", "The calculated cell is nearly 8 copies of a smaller one. That folds the bands, so the next band can be the same one, brought from another wavevector.", "The remaining notes are on the crystal's structure and ground state.", "The gap in r²SCAN is typically 20 to 30% too narrow, by our tests."], "values": {"electron_mass_mₑ": 0.14, "electron_density_of_states_mass_mₑ": 0.14, "effective_density_of_conduction_states_at_300_K_per_cm3": 1.3e+18, "distance_to_the_next_conduction_band_eV": 1.06, "hole_mass_mₑ": 0.71, "hole_density_of_states_mass_mₑ": 2.2, "effective_density_of_valence_states_at_300_K_per_cm3": 7.9e+19, "distance_to_the_next_valence_band_eV": 0.0}, "structure": {"cell": {"a": 11.402}, "sites": [["Mg", "4a", 0, 0, 0], ["Zn", "4b", 0.5, 0.5, 0.5], ["Zn", "24g", 0, 0.25, 0.25], ["Se", "16e", 0.128, 0.128, 0.128], ["Se", "16e", 0.6251, 0.6251, 0.6251]], "relaxed_in": "r²SCAN", "starting_structure": "an ordered model of a disordered alloy, made by putting other elements into a structure from the Materials Project or the Crystallography Open Database and relaxing it with the learned potential PET-OMat"}, "ground_state": {"method": "r²SCAN", "program": "dft", "energy_above_hull_meV_per_atom": 9, "magnetic_order": "none"}, "notes_on_the_results": {"notes": ["Three bands meet at the valence top."]}, "run_times": {"this_property": ["r²SCAN single point with band energies (16 atoms, 3×3×3 k-mesh, bands at 10 k-points): 15 s on 4 vCPUs (AMD EPYC).", "r²SCAN single point with band energies, 5 runs (16 atoms, 3×3×3 k-mesh): from 17 s (bands at 54 k-points) to 48 s (bands at 320 k-points) on 16 vCPUs (AMD EPYC), summing to 2.9 min.", "BoltzTraP2, band interpolation and Boltzmann transport (16 atoms, 5 bands, 326 irreducible k-points): 9 s on 4 vCPUs (AMD EPYC).", "Together these used 48 vCPU-minutes."]}}